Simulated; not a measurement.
{"formula": "NbCo", "space_group": "Pnma", "property": "relaxed structure and formation energy", "method": {"name": "r²SCAN", "program": "dft", "known_error": "On magnetic metals in our tests, it missed measured formation enthalpies by 0.08 eV per atom and volumes by 2% on average. Its competing phases and elements may have used any of our builds. Put on one zero, their energies agreed within 0.13 meV per atom in nine of ten, but about one magnetic run in fifty ended in another state."}, "notes": ["A learned potential took the relaxation's first steps, and DFT finished it. No distortion of lower symmetry was looked for, except any that an order of spins or orbitals brings, so the crystal may be unstable against one.", "The hull is built from a list of measured and predicted phases of these elements, in the same method. Most of those were relaxed by a learned potential and then loosely by DFT, which in a few left the potential's cell as it was.", "In our tests the cohesive energies of 22 transition metals missed by 0.4 eV per atom on average, and a compound carries its elements' errors in proportion.", "The states at the Fermi level are averaged over about 0.1 eV.", "The formation energy is relative to bcc Nb and ferromagnetic fcc Co (lower in r²SCAN than its usual form).", "r²SCAN puts the magnetic metals Cr, Fe and Co too low in energy beside many of their compounds, so one that has been made can seem unstable, most of all where that element is among its competing phases. In our tests, the formation energies of CoSb, Co₂P, Zr₂Co, HfCo₂, FeGe, FeSi and Cr₃Si lay about 0.1 to 0.2 eV per atom above measured ones, but those of Pt's alloys with Cr or Fe (CrPt₃, FePt, FePt₃ and Fe₃Pt) lay about as far below.", "r²SCAN can give a metal moments that are too large, or that the real one lacks, and can choose the wrong order."], "values": {"formation_energy_eV_per_atom": -0.058, "energy_above_hull_meV_per_atom": 70, "cohesive_energy_eV_per_atom": 5.64, "band_gap_eV": 0.0, "states_at_fermi_level_per_eV_per_atom": 0.44, "unenhanced_sommerfeld_coefficient_mJ_per_K2_per_mol_of_atoms": 1.04, "density_g_per_cm3": 8.79, "volume_Å3_per_atom": 14.34, "magnetic_order": "antiferromagnetic", "kind_of_order_is_decided_in_this_method": true, "net_moment_μB_per_formula_unit": 0.0, "dimensions_of_bonding": 3, "is_polar": false, "nearest_neighbours_Å": {"Nb–Co": 2.55}, "neighbours": {"Nb": "7 Co at 2.55 to 2.71 Å and 4 Nb (2 at 2.96 and 2 at 3.01 Å)", "Co": "7 Nb at 2.55 to 2.71 Å and 4 Co (2 at 2.64 and 2 at 2.89 Å)"}, "lowest_mixture_of_other_formulas": [{"formula": "Nb6Co7", "space_group": "R-3m", "share_of_atoms": 0.812, "formation_energy_eV_per_atom": -0.081, "structure_is_from": "the Materials Project"}, {"formula": "Nb2Co", "space_group": "I4/mcm", "share_of_atoms": 0.188, "formation_energy_eV_per_atom": -0.094, "structure_is_by_analogy": true}], "energy_above_that_mixture_meV_per_atom": 25}, "structure": {"cell": {"a": 5.354, "b": 4.16, "c": 5.15}, "sites": [["Nb", "4c", 0.1613, 0.25, 0.1274], ["Co", "4c", 0.0637, 0.25, 0.643]], "relaxed_in": "r²SCAN", "before_relaxation": {"source": "a calculated one from the Alexandria database", "space_group": "Pnma", "cell": {"a": 5.727, "b": 4.004, "c": 5.062}, "sites": [["Nb", "4c", 0.1731, 0.25, 0.1373], ["Co", "4c", 0.0477, 0.25, 0.6553]]}}, "notes_on_the_results": {"notes": ["The crystal lies 70 meV per atom above another structure of this formula, one built by analogy with a form of NbRh, in space group Pm-3m. That structure has a formation energy of −0.128 eV per atom and 14.6 Å³ per atom, and is listed with 6 atoms in its primitive cell. On its own mesh of k-points, that structure's gap is zero in r²SCAN."]}, "run_times": {"relaxation_and_ground_state": ["The learned potential PET-OMat, first guess at the structure, which DFT may not use (8 atoms): 11 s on 4 vCPUs (Intel Xeon).", "r²SCAN single point, 12 runs (8 atoms): from 9 s (72 k-points, spin-polarised) to 62 s (420 k-points, spin-polarised, light settings) on 4 vCPUs (Intel Xeon), summing to 5.0 min.", "r²SCAN single point, 14 runs (spin-polarised): from 10 s (8 atoms, 420 k-points, light settings) to 59 s (16 atoms, 192 k-points, light settings) on 16 vCPUs (Intel Xeon), summing to 7.0 min.", "r²SCAN relaxation, 4 runs (8 atoms): from 9 s (336 k-points, 7 steps) to 61 s (350 k-points, spin-polarised, 9 steps) on 16 vCPUs (Intel Xeon), summing to 91 s.", "r²SCAN single point with band energies (8 atoms, 756 k-points, bands at 330 k-points, spin-polarised): 44 s on 16 vCPUs (Intel Xeon).", "Together these used 2.8 vCPU-hours."]}}